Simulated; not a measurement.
{"formula": "Cs2RbInF6", "space_group": "Fm-3m", "property": "phonon spectrum", "method": {"name": "harmonic phonons by finite displacements in r²SCAN", "program": "Our DFT code for the forces and phonopy 4.13 for the interpolation, with our own scripts for the force constants and sums", "known_error": "In our tests of r²SCAN, 11 of 136 crystals with a measured structure had an imaginary mode, and in 7 crystals whose lowest mode was at 20i to 73i cm⁻¹, VASP's lay within 9 cm⁻¹ of it."}, "notes": ["The force constants are from frozen waves at 8 distinct wavevectors, on a superlattice that is at least 26 Å across.", "The LO–TO splitting is from Born charges and ε∞ found by perturbation theory in our DFT code with r²SCAN.", "The zone's boundary is listed only where a wave doubles the cell.", "The dispersion's lines are in the reciprocal axes of the conventional cell, and run from Γ up to the wave that doubles the primitive cell. At ζ = 0 the longitudinal modes have their shift for that direction.", "A negative frequency is an imaginary one.", "The remaining notes are on the crystal's structure and ground state.", "The gap of a halide in r²SCAN is typically 25 to 35% too narrow, by our tests."], "caution": "Some of these results are doubtful; see the notes after them.", "structure": {"cell": {"a": 9.464}, "sites": [["Cs", "8c", 0.25, 0.25, 0.25], ["Rb", "4a", 0, 0, 0], ["In", "4b", 0.5, 0.5, 0.5], ["F", "24e", 0.2804, 0, 0]], "relaxed_in": "r²SCAN", "starting_structure": "a calculated one from the Materials Project"}, "values": {"has_imaginary_modes": true, "most_imaginary_frequency_cm-1": -52, "most_imaginary_at": "Γ", "highest_frequency_cm-1": 507, "optical_frequencies_at_gamma_cm-1": [-52, -52, -52, 45, 45, 45, 49, 49, 49, 102, 102, 102, 118, 118, 118, 186, 186, 186, 194, 194, 194, 390, 390, 455, 455, 455, 507], "frequencies_at_zone_boundary_cm-1": {"X": [-47, 16, 16, 31, 31, 36, 38, 38, 49, 49, 64, 66, 111, 111, 111, 119, 119, 123, 174, 174, 200, 200, 210, 239, 389, 426, 455, 455, 458, 504], "L": [-43, -31, -31, 40, 40, 40, 40, 45, 50, 68, 68, 98, 98, 112, 112, 115, 115, 116, 179, 179, 192, 192, 207, 226, 388, 388, 456, 456, 494, 504]}, "dispersion_cm-1": {"(ζ, 0, 0)": {"ζ = 0": [-52, -52, -52, 0, 0, 0, 45, 45, 45, 49, 49, 74, 102, 102, 102, 118, 118, 147, 186, 186, 186, 194, 194, 226, 390, 390, 455, 455, 492, 507], "ζ = 1/2": [-49, -36, -36, 21, 21, 41, 42, 42, 50, 50, 52, 99, 106, 106, 107, 116, 119, 119, 179, 179, 198, 198, 198, 231, 389, 399, 455, 455, 484, 506], "ζ = 1": [-47, 16, 16, 31, 31, 36, 38, 38, 49, 49, 64, 66, 111, 111, 111, 119, 119, 123, 174, 174, 200, 200, 210, 239, 389, 426, 455, 455, 458, 504]}, "(ζ, ζ, 0)": {"ζ = 0": [-52, -52, -52, 0, 0, 0, 45, 45, 45, 49, 49, 74, 102, 102, 102, 118, 118, 147, 186, 186, 186, 194, 194, 226, 390, 390, 455, 455, 492, 507], "ζ = 1/2": [-39, -35, -30, 31, 39, 39, 41, 47, 51, 52, 68, 93, 103, 109, 112, 113, 118, 120, 180, 184, 184, 192, 216, 226, 388, 396, 455, 456, 487, 504], "ζ = 1": [-47, 16, 16, 31, 31, 36, 38, 38, 49, 49, 64, 66, 111, 111, 111, 119, 119, 123, 174, 174, 200, 200, 210, 239, 389, 426, 455, 455, 458, 504]}, "(ζ, ζ, ζ)": {"ζ = 0": [-52, -52, -52, 0, 0, 0, 45, 45, 45, 49, 49, 74, 102, 102, 102, 118, 118, 147, 186, 186, 186, 194, 194, 226, 390, 390, 455, 455, 492, 507], "ζ = 1/4": [-48, -43, -43, 29, 29, 40, 43, 43, 47, 57, 57, 77, 100, 108, 108, 116, 116, 137, 182, 182, 193, 193, 196, 227, 389, 389, 455, 455, 492, 506], "ζ = 1/2": [-43, -31, -31, 40, 40, 40, 40, 45, 50, 68, 68, 98, 98, 112, 112, 115, 115, 116, 179, 179, 192, 192, 207, 226, 388, 388, 456, 456, 494, 504]}}, "density_of_states": {"bin_width_cm-1": 40, "percent_of_modes": [11, 17, 19, 3, 14, 6, 0, 0, 0, 5, 2, 8, 5], "percent_imaginary": 9.4}, "mean_frequency_cm-1": null, "zero_point_energy_meV_per_atom": null, "vibrational_entropy_J_per_K_mol_atoms": null, "isochoric_heat_capacity_J_per_K_mol_atoms": null}, "ground_state": {"method": "r²SCAN", "program": "our DFT code", "energy_above_hull_meV_per_atom": 0, "magnetic_order": "none"}, "notes_on_the_results": {"notes": ["There are imaginary modes at 8 of the 8 wavevectors that were calculated. The lowest calculated mode is 52i cm⁻¹ at Γ. It has 100% of its kinetic energy on F. F moves furthest. So the crystal would distort at 0 K, unless zero-point motion prevents it. Heat can make such a structure stable, which harmonic phonons can't show.", "The optical frequencies at Γ are without the shift of the longitudinal modes, which takes none above the highest.", "The sums over the modes don't count as values, since they need every mode to be real. With every imaginary mode, which is 9.4% of all, taken as a real one of the same size, the sums over the zone give a mean frequency of 170 cm⁻¹, a zero-point energy of 31.6 meV per atom, and at 298 K an entropy of 41.6 and a heat capacity of 22.9 J/(K·mol of atoms). The lowest gap in the spectrum runs from 147 to 174 cm⁻¹."]}, "run_times": {"this_property": ["Our DFT code, r²SCAN single point, 13 runs: from 16 s (10 atoms, 4×4×4 k-mesh) to 56 s (20 atoms, 32 k-points) on 4 vCPUs (Intel Xeon), summing to 7.5 min.", "Our DFT code, r²SCAN single point, 25 runs (40 atoms, 16 k-points): 13 to 45 s each on 16 vCPUs (Intel Xeon), summing to 9.8 min.", "Our DFT code, r²SCAN DFPT permittivity and Born charges with their ground state (10 atoms, 4×4×4 k-mesh, further k-points of its own for the field's response): 27 s on 4 vCPUs (Intel Xeon).", "phonopy, phonon spectrum and thermal properties from given force constants (10 atoms): 3 s on 4 vCPUs (Intel Xeon).", "phonopy, phonon density of states from given force constants (10 atoms): 3 s on 4 vCPUs (Intel Xeon).", "phonopy, phonon dispersion from given force constants (10 atoms): 1 s on 4 vCPUs (Intel Xeon).", "Together these used 3.1 vCPU-hours."]}}